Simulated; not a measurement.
{"formula": "SrLaAuTeSe2", "space_group": "Cmcm", "property": "phonon spectrum", "method": {"name": "harmonic phonons by finite displacements in r²SCAN+rVV10", "program": "Our DFT code for the forces and phonopy 4.13 for the interpolation, with our own scripts for the force constants and sums", "known_error": "In our tests of r²SCAN, 11 of 136 crystals with a measured structure had an imaginary mode, and in 7 crystals whose lowest mode was at 20i to 73i cm⁻¹, VASP's lay within 9 cm⁻¹ of it."}, "notes": ["The force constants are from frozen waves at 6 distinct wavevectors, on a superlattice that is at least 8 Å across.", "The LO–TO splitting is from Born charges and ε∞ found by perturbation theory in our DFT code with r²SCAN.", "The optical frequencies at Γ are without the shift of the longitudinal modes.", "The zone's boundary is listed only where a wave doubles the cell.", "The dispersion's lines are in the reciprocal axes of the conventional cell, and run from Γ up to the wave that doubles the primitive cell. A point with * is interpolated, which is least sure for the lowest branches, and can make a real mode imaginary. At ζ = 0 the longitudinal modes have their shift for that direction. On a superlattice under 10 Å across, a low mode with * can be off by half or more, as one was in our test of HfVGe.", "A negative frequency is an imaginary one.", "Wavevectors q are in the reciprocal axes of the conventional cell. After ≡ comes the shortest equivalent one.", "The values leave out spin–orbit coupling.", "The remaining notes are on the crystal's structure and ground state.", "The gap in r²SCAN+rVV10 is typically 20 to 30% too narrow, by our tests."], "caution": "Some of these results are doubtful; see the notes after them.", "values": {"has_imaginary_modes": true, "most_imaginary_frequency_cm-1": -18, "most_imaginary_at": "q = (1, 0, 0) ≡ (0, 1, 0)", "highest_frequency_cm-1": 189, "optical_frequencies_at_gamma_cm-1": [25, 28, 28, 40, 42, 44, 51, 64, 69, 74, 91, 94, 104, 106, 108, 111, 112, 113, 118, 122, 123, 127, 130, 131, 134, 140, 147, 150, 158, 162, 162, 165, 173], "highest_longitudinal_frequency_at_gamma_cm-1": 189, "frequencies_at_zone_boundary_cm-1": {"q = (1, 0, 0) ≡ (0, 1, 0)": [-18, 20, 27, 29, 35, 40, 42, 44, 46, 52, 57, 72, 80, 83, 85, 100, 101, 106, 108, 110, 118, 122, 125, 134, 134, 134, 134, 136, 140, 141, 151, 155, 160, 167, 173, 181], "q = (0, 0, 1/2)": [6, 6, 20, 20, 35, 35, 37, 37, 53, 53, 67, 67, 84, 84, 88, 88, 107, 107, 112, 112, 120, 120, 124, 124, 130, 130, 136, 136, 150, 150, 160, 160, 164, 164, 173, 173], "q = (1, 0, 1/2) ≡ (0, 1, 1/2)": [24, 24, 33, 33, 40, 40, 43, 43, 44, 44, 64, 64, 83, 83, 83, 83, 105, 105, 109, 109, 121, 121, 129, 129, 134, 134, 135, 135, 144, 144, 154, 154, 163, 163, 177, 177], "q = (1/2, 1/2, 0)": [34, 34, 37, 37, 41, 44, 47, 69, 70, 71, 77, 87, 90, 90, 95, 98, 105, 112, 120, 122, 125, 129, 129, 135, 137, 139, 140, 142, 145, 148, 150, 153, 154, 160, 163, 169], "q = (1/2, 1/2, 1/2)": [34, 34, 37, 37, 46, 46, 62, 62, 71, 71, 80, 80, 89, 89, 92, 92, 109, 109, 120, 120, 130, 130, 135, 135, 139, 139, 141, 141, 144, 144, 152, 152, 157, 157, 166, 166]}, "dispersion_cm-1": {"(ζ, 0, 0)": {"ζ = 0": [0, 0, 0, 25, 28, 28, 40, 42, 44, 51, 64, 69, 74, 92, 94, 104, 106, 108, 111, 112, 114, 118, 122, 123, 127, 130, 134, 140, 147, 150, 158, 162, 162, 165, 173, 184], "ζ = 1/2*": [34, 34, 37, 37, 41, 44, 47, 69, 70, 71, 77, 87, 88, 92, 95, 97, 105, 113, 119, 123, 125, 129, 129, 133, 135, 139, 143, 143, 145, 148, 150, 152, 155, 159, 163, 169], "ζ = 1": [-18, 20, 27, 29, 35, 40, 42, 44, 46, 52, 57, 72, 80, 83, 85, 100, 101, 106, 108, 110, 118, 122, 125, 134, 134, 134, 134, 136, 140, 141, 151, 155, 160, 167, 173, 181]}, "(0, ζ, 0)": {"ζ = 0": [0, 0, 0, 25, 28, 28, 40, 42, 44, 51, 64, 69, 74, 91, 94, 104, 108, 109, 112, 113, 118, 122, 122, 123, 127, 130, 131, 134, 147, 150, 154, 158, 162, 162, 167, 189], "ζ = 1/2*": [-12, 21, 22, 28, 30, 31, 40, 42, 43, 51, 62, 70, 77, 83, 88, 105, 107, 109, 111, 112, 118, 122, 122, 124, 132, 132, 133, 134, 145, 148, 152, 154, 161, 167, 170, 185], "ζ = 1": [-18, 20, 27, 29, 35, 40, 42, 44, 46, 52, 57, 72, 80, 83, 85, 100, 101, 106, 108, 110, 118, 122, 125, 134, 134, 134, 134, 136, 140, 141, 151, 155, 160, 167, 173, 181]}, "(0, 0, ζ)": {"ζ = 0": [0, 0, 0, 25, 28, 29, 40, 42, 45, 51, 64, 69, 74, 91, 94, 106, 106, 108, 111, 112, 113, 118, 122, 127, 130, 131, 134, 140, 147, 150, 158, 161, 162, 165, 173, 176], "ζ = 1/4*": [-6, 12, 18, 24, 27, 30, 39, 46, 48, 49, 58, 75, 78, 89, 92, 93, 106, 109, 112, 113, 118, 119, 121, 126, 130, 131, 134, 138, 149, 150, 159, 161, 162, 165, 172, 175], "ζ = 7/24*": [-7, 14, 17, 23, 28, 30, 39, 45, 49, 51, 57, 76, 79, 88, 89, 92, 106, 108, 112, 113, 119, 119, 121, 126, 130, 131, 134, 138, 149, 150, 159, 161, 163, 165, 172, 174], "ζ = 1/2": [6, 6, 20, 20, 35, 35, 37, 37, 53, 53, 67, 67, 84, 84, 88, 88, 107, 107, 112, 112, 120, 120, 124, 124, 130, 130, 136, 136, 150, 150, 160, 160, 164, 164, 173, 173]}}, "density_of_states": {"bin_width_cm-1": 10, "percent_of_modes": [0, 1, 3, 11, 6, 4, 5, 4, 5, 5, 6, 5, 11, 11, 8, 8, 5, 2, 0], "percent_imaginary": 0.1}, "mean_frequency_cm-1": null, "zero_point_energy_meV_per_atom": null, "vibrational_entropy_J_per_K_mol_atoms": null, "isochoric_heat_capacity_J_per_K_mol_atoms": null}, "structure": {"cell": {"a": 4.269, "b": 14.288, "c": 11.54}, "sites": [["Sr", "4c", 0, 0.2205, 0.25], ["La", "4a", 0, 0, 0], ["Au", "4c", 0, 0.5254, 0.25], ["Te", "4c", 0, 0.8995, 0.25], ["Se", "8f", 0, 0.361, 0.5709]], "relaxed_in": "r²SCAN+rVV10", "starting_structure": "a calculated one from the Open Quantum Materials Database"}, "ground_state": {"method": "r²SCAN+rVV10", "program": "our DFT code", "energy_above_hull_meV_per_atom": 104, "magnetic_order": "none"}, "notes_on_the_results": {"notes": ["There are imaginary modes at 1 of the 6 wavevectors that were calculated. The lowest calculated mode is 18i cm⁻¹ at the zone-boundary point q = (1, 0, 0) ≡ (0, 1, 0). It has 24% of its kinetic energy on Se, 23% on La, 23% on Sr, 18% on Te and 13% on Au, and moves the atoms mostly along c. Sr moves furthest. So the crystal would probably distort at 0 K, unless zero-point motion prevents it. Heat can make such a structure stable, which harmonic phonons can't show.", "The sums over the modes don't count as values, since they need every mode to be real. With every imaginary mode taken as a real one of the same size, the sums over the zone give a mean frequency of 103 cm⁻¹, a zero-point energy of 19.1 meV per atom, and at 298 K an entropy of 46.1 and a heat capacity of 24.3 J/(K·mol of atoms)."]}, "run_times": {"this_property": ["Our DFT code, r²SCAN+rVV10 single point (12 atoms, 96 k-points): 30 s on 4 vCPUs (AMD EPYC).", "Our DFT code, r²SCAN+rVV10 single point, 55 runs: from 13 s (12 atoms, 96 k-points) to 2.3 min (24 atoms, 48 k-points) on 16 vCPUs, summing to 39 min.", "Our DFT code, r²SCAN DFPT permittivity and Born charges with their ground state (12 atoms, 80 k-points, 240-point k-mesh for the density and further k-points of its own for the field's response): 1.7 min on 16 vCPUs (AMD EPYC).", "phonopy, phonon spectrum and thermal properties from given force constants (12 atoms): 3 s on 4 vCPUs (AMD EPYC).", "phonopy, phonon density of states from given force constants (12 atoms): 2 s on 4 vCPUs (AMD EPYC).", "phonopy, phonon dispersion from given force constants (12 atoms): 2 s on 4 vCPUs (AMD EPYC).", "Together these used 11 vCPU-hours."]}}